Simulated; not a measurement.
{"formula": "KW2O5(AsO4)", "space_group": "P2_12_12_1", "property": "spin–orbit splittings at the band edges", "method": {"name": "r²SCAN with spin–orbit coupling", "program": "dft", "known_error": "In our tests on 11 semiconductors with no atom heavier than tellurium, r²SCAN's split-off energies were typically 5% under the measured ones (in Carrier and Wei, arXiv:cond-mat/0403409), while its gaps are usually too narrow, and its spin splittings have had only one test against measurement (Sakano et al., arXiv:1205.3005)."}, "notes": ["The bands, and so the gap, were made self-consistent with spin–orbit coupling, with no atom moved.", "The remaining notes are on the crystal's structure and ground state.", "The gap in r²SCAN is typically 20 to 30% too narrow, by our tests."], "values": {"r²SCAN_gap_without_the_coupling_eV": 2.53, "r²SCAN_gap_with_the_coupling_eV": 2.5, "valence_top_at": "Γ", "conduction_bottom_at": "Γ", "valence_spin_splitting_meV": 0, "valence_spin_splitting_coefficient_α_eV_Å": "under 0.05", "conduction_spin_splitting_meV": 0, "conduction_spin_splitting_coefficient_α_eV_Å": "under 0.05"}, "structure": {"cell": {"a": 4.987, "b": 9.242, "c": 16.783}, "sites": [["K", "4a", 0.2253, 0.0491, 0.4084], ["W", "4a", 0.121, 0.0659, 0.6657], ["W", "4a", 0.1482, 0.6347, 0.4485], ["As", "4a", 0.1509, 0.2712, 0.2238], ["O", "4a", 0.0181, 0.7031, 0.8892], ["O", "4a", 0.0236, 0.2933, 0.1329], ["O", "4a", 0.0826, 0.8182, 0.2067], ["O", "4a", 0.0856, 0.6129, 0.7341], ["O", "4a", 0.1263, 0.2163, 0.9778], ["O", "4a", 0.1538, 0.4263, 0.8595], ["O", "4a", 0.1594, 0.016, 0.0903], ["O", "4a", 0.2356, 0.1008, 0.2465], ["O", "4a", 0.2485, 0.5029, 0.5142]], "relaxed_in": "r²SCAN", "starting_structure": "a measured one from the Crystallography Open Database"}, "ground_state": {"method": "r²SCAN", "program": "dft", "energy_above_hull_meV_per_atom": 0, "magnetic_order": "none"}, "notes_on_the_results": {"notes": ["Without the coupling, neither edge is a threefold level that lies clear of the other bands, so no split-off energy is given.", "Spins at the valence edge: the band's two branches lie within 1 meV of each other. Near Γ they have no splitting that is linear in k, or one with a coefficient under 0.05 eV Å. The fit gives about 0.005, which is too small to be resolved here.", "Spins at the conduction edge: the band's two branches lie within 1 meV of each other. Near Γ they have no splitting that is linear in k, or one with a coefficient under 0.05 eV Å. The fit gives about 0.041, which is too small to be resolved here."]}, "run_times": {"this_property": ["r²SCAN+SOC single point with band energies (52 atoms, 12 k-points, with a search for the band edges over many further k-points): 6.0 min on 16 vCPUs (AMD EPYC)."]}}